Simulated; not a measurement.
{"formula": "Bi2GeSe4", "space_group": "R3m", "property": "piezoelectric response", "method": {"name": "r²SCAN+rVV10, from the Berry phases and stresses of strained cells, the Born charges and the vibrations at Γ, at 0 K, with the response to a field in r²SCAN", "program": "dft", "known_error": "In our tests of r²SCAN on three crystals like wurtzite, d₃₃ was 2 to 20% from the measured one, and a soft crystal's coefficients, or those whose electrons' and atoms' parts largely cancel, can be much further off."}, "notes": ["The coefficients are the independent ones of one domain, in Voigt's notation, with x along a and y in the plane of a and b. e is for a held strain, and d for a free crystal. Both change sign in the inverted crystal.", "The remaining notes are on the crystal's structure and ground state.", "Without spin–orbit coupling, the gap in r²SCAN+rVV10 of a compound of Pb, Bi or Po can be far wider than the real one, as it is in PbTe and Bi₂Te₃.", "With spin–orbit coupling a gap in r²SCAN+rVV10 is usually too narrow, so it needn't be nearer the real one than the gap without."], "caution": "Some of these results are doubtful; see the notes after them.", "values": {"largest_longitudinal_e_C_per_m2": 0.84, "largest_longitudinal_d_pC_per_N": 29.3, "largest_shear_d_pC_per_N": 34.3, "size_of_hydrostatic_d_pC_per_N": 18.2, "largest_longitudinal_g_mV_m_per_N": 137, "largest_thickness_coupling_k2_percent": 9.2, "largest_shear_thickness_coupling_k2_percent": 5.5, "largest_clamped_film_e31f_C_per_m2": 0.76, "largest_harvesting_figure_GPa": 1.3, "e_C_per_m2": {"e15": -0.32, "e22": -0.37, "e31": 0.02, "e33": -0.84}, "d_pC_per_N": {"d15": -24.9, "d22": -11.0, "d31": 5.6, "d33": -29.3}, "elastic_constants_GPa": {"C11": 85.5, "C12": 26.7, "C13": 20.7, "C33": 36.4, "C44": 23.0, "C14": 11.4}}, "structure": {"cell": {"a": 4.068, "c": 39.996}, "sites": [["Bi", "3a", 0, 0, 0], ["Bi", "3a", 0, 0, 0.4317], ["Ge", "3a", 0, 0, 0.5709], ["Se", "3a", 0, 0, 0.1378], ["Se", "3a", 0, 0, 0.2927], ["Se", "3a", 0, 0, 0.7147], ["Se", "3a", 0, 0, 0.8736]], "relaxed_in": "r²SCAN+rVV10", "starting_structure": "a calculated one, made by putting other elements into a structure from the Materials Project or the Crystallography Open Database and relaxing it with the learned potential PET-OMat"}, "ground_state": {"method": "r²SCAN+rVV10", "program": "dft", "energy_above_hull_meV_per_atom": 47, "magnetic_order": "none"}, "notes_on_the_results": {"notes": ["The longitudinal e is largest in size along c, at −0.84 C/m². Of that, −0.24 comes from the electrons with the atoms held, and −0.60 from the atoms' shifts.", "A plate's most nearly longitudinal thickness vibration has a coupling k² of up to 9.2%, with the plate's normal along c. Along it, the static permittivity with the cell held is 21.4, and the stiffness against stretching is 36 GPa. A shear thickness vibration's k² is up to 5.5%, with the normal along (x, y, z) = (0.00, −0.47, 0.88). Its motion is along (x, y, z) = (0.00, 0.61, 0.79), with an e of 0.54 C/m² in size and a stiffness at zero field of 18.2 GPa. The static permittivity along that normal is 31.4.", "In a film that its substrate holds in the plane, the transverse coefficient e₃₁,f, which is the charge on its faces for a stretch in the plane, is up to 0.76 C/m² in size, with the film's normal along (x, y, z) = (0.00, 0.93, 0.37). With that normal, e₃₁,f is +0.76 C/m² for a stretch along (x, y, z) = (1.00, 0.00, 0.00), against −0.02 for one across that. Of the +0.76, +0.43 comes from the electrons with the atoms held, and +0.33 from the atoms' shifts, to which the vibration at 93 cm⁻¹ (71% Se and 24% Bi, by kinetic energy) gives +0.17. The harvesting figure e₃₁,f²/ε is up to 1.3 GPa, with the normal along (x, y, z) = (0.00, 0.59, 0.81), where e₃₁,f is 0.68 C/m² in size and the film's relative permittivity is 38.3.", "In size, the largest longitudinal d is 29.3 pC/N, along c. The largest voltage coefficient g of a plate with electrodes on its faces, which is d over the free crystal's permittivity, both along its normal, is 137 mV m/N, along c. The largest shear coefficient of any cut is 34.3 pC/N in size, with the field along (x, y, z) = (0.00, −0.84, 0.55), and the shear in a plane that contains the field. The hydrostatic coefficient, which is the polarisation that an equal pressure on all sides gives, is 18.2 pC/N in size. For a field along the polar axis, in whichever sense gives the larger result, the least of the three principal strain coefficients is −5.6 pC/N.", "A run warned that its k-mesh is coarse for the Berry phase, since the states at two neighbouring points overlap by only 0.67. So e and the figures that follow from it may be off, by an amount that we haven't tested.", "Spin–orbit coupling closes the gap in r²SCAN+rVV10, so these values, which leave it out, may be far off.", "The remaining notes are on the crystal's structure and ground state.", "Another structure of this formula, one built by analogy with a form of PbBi₂Se₄, in space group R-3m, lies 20 meV per atom below the crystal."]}, "run_times": {"this_property": ["r²SCAN+rVV10 finite-difference Γ-point phonons with their ground state (7 atoms, 256 k-points): 77 s on 16 vCPUs (AMD EPYC).", "r²SCAN DFPT permittivity and Born charges with their ground state (7 atoms, 256 k-points, 2,312-point k-mesh for the density and further k-points of its own for the field's response): 3.1 min on 16 vCPUs (AMD EPYC).", "r²SCAN+rVV10 single point with Berry-phase polarisation, 5 runs (7 atoms, 11×11×11 k-mesh): 63 s to 7.6 min each on 4 vCPUs, summing to 17 min.", "Together these used 2.3 vCPU-hours."]}}